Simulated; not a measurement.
{"formula": "SrNpZrO6", "space_group": "P-31c", "property": "relaxed structure and formation energy", "method": {"name": "r²SCAN", "program": "dft", "known_error": "On compounds of Pa to Cm in our tests, with or without rVV10, it missed over 50 measured formation enthalpies by 0.07 to 0.08 eV per atom and 147 volumes by 2.2% on average."}, "notes": ["A learned potential took the relaxation's first steps, and DFT finished it. No distortion of lower symmetry was looked for, except any that an order of spins or orbitals brings, so the crystal may be unstable against one.", "The values with spin–orbit coupling rest on a further run, with no atom moved and the spins started along c. All the others leave it out. With Pa to Cm we haven't tested the coupling's effect on the formation energy against measurement, and it can differ much between functionals and between programs.", "The hull is built from a list of measured and predicted phases of these elements, in the same method. Most of those were relaxed by a learned potential and then loosely by DFT, which in a few left the potential's cell as it was.", "In our tests the cohesive energies of 22 transition metals missed by 0.4 eV per atom on average, and a compound carries its elements' errors in proportion.", "In our tests the cohesive energies of Th to Cm missed by up to 1 eV per atom.", "Our list of phases has no other structure of this formula, so none was compared.", "A partly filled 5f shell has several states in r²SCAN, and a calculation can end in one that is up to 0.1 eV per atom above the lowest, with another gap and another ranking of the magnetic orders.", "The moments on neptunium are the spins alone, without the orbital moment, which opposes the spin and is usually as large or larger. The real moments on neptunium, and their order, may be quite different, or they may vanish.", "Neptunium has no stable isotope, so this crystal is radioactive.", "With spin–orbit coupling a gap in r²SCAN is usually too narrow, so it needn't be nearer the real one than the gap without.", "r²SCAN can choose the wrong magnetic order, or give one to a crystal that really has none."], "caution": "Some of these results are doubtful; see the notes after them.", "structure": {"cell": {"a": 5.633, "c": 10.291}, "sites": [["Sr", "2b", 0, 0, 0], ["Np", "2c", "1/3", "2/3", 0.25], ["Zr", "2d", "2/3", "1/3", 0.25], ["O", "12i", 0.0054, 0.3733, 0.1447]], "relaxed_in": "r²SCAN", "before_relaxation": {"source": "a calculated one from the Alexandria database", "space_group": "P-31c", "cell": {"a": 5.672, "c": 10.474}, "sites": [["Sr", "2b", 0, 0, 0], ["Np", "2c", "1/3", "2/3", 0.25], ["Zr", "2d", "2/3", "1/3", 0.25], ["O", "12i", 0.0068, 0.3735, 0.1452]]}}, "values": {"formation_energy_eV_per_atom": -3.349, "energy_above_hull_meV_per_atom": 82, "cohesive_energy_eV_per_atom": 6.56, "band_gap_eV": 2.09, "gap_is_direct": true, "least_direct_gap_eV": 2.09, "density_g_per_cm3": 6.01, "volume_Å3_per_atom": 15.71, "magnetic_order": "ferromagnetic", "kind_of_order_is_decided_in_this_method": false, "net_moment_μB_per_formula_unit": 1.0, "formation_energy_with_spin_orbit_eV_per_atom": -3.382, "band_gap_with_spin_orbit_eV": 1.79, "dimensions_of_bonding": 3, "is_polar": false, "nearest_neighbours_Å": {"Np–O": 2.07, "Zr–O": 2.11, "Sr–O": 2.56}, "neighbours": {"Sr": "6 O at 2.56 Å [SrO₆ octahedron]", "Np": "6 O at 2.07 Å [NpO₆ octahedron, angles 78 to 95°]", "Zr": "6 O at 2.11 Å [ZrO₆ octahedron, angles 77 to 96°]", "O": "1 Np at 2.07 Å, 1 Zr at 2.11 Å and 1 Sr at 2.56 Å"}, "shortest_distances_of_other_pairs_Å": {"Np–Zr": 3.25}, "lowest_mixture_of_other_formulas": [{"formula": "SrNpO4", "space_group": "Pbcm", "share_of_atoms": 0.667, "formation_energy_eV_per_atom": -3.276, "structure_is_by_analogy": true}, {"formula": "ZrO2", "space_group": "P2_1/c", "share_of_atoms": 0.333, "formation_energy_eV_per_atom": -3.742, "structure_is_from": "the Materials Project"}], "energy_above_that_mixture_meV_per_atom": 82}, "notes_on_the_results": {"notes": ["The lowest orders that were compared lie within 1 meV per magnetic atom of each other, so in this method the crystal would order only below about 10 K, if at all, unless other pairs of spins couple more strongly.", "Through its 6 O, Sr shares corners with 6 Np and 6 Zr. Through its 6 O, Np shares edges with 3 Zr, and corners with 6 Sr. Through its 6 O, Zr shares edges with 3 Np, and corners with 6 Sr.", "The formation energy is relative to fcc Sr (ferromagnetic in r²SCAN, unlike the real metal; the moments lower that metal by about 8 meV per Sr atom), α-Np, ω-Zr (lower in r²SCAN than its usual form) and O₂ molecules.", "The magnetic order is undecided, since the lowest states are too close to rank with confidence.", "The band gap is direct, at M. Both edges of the gap belong to the majority spin. The valence bands are as high at Γ, to within 0.01 eV. r²SCAN puts the filled 5f levels of neptunium too high and the empty ones too low, so the real gap may be much wider than r²SCAN's, as it was by 1.5 to 2 eV in our tests of three dioxides."]}, "run_times": {"relaxation_and_ground_state": ["The learned potential PET-OMat, first guess at the structure, which DFT may not use (18 atoms): 8 s on 4 vCPUs (AMD EPYC).", "r²SCAN single point, 4 runs (18 atoms): from 9 s (32 k-points, light settings) to 22 s (32 k-points, spin-polarised, light settings) on 4 vCPUs, summing to 66 s.", "r²SCAN single point, 12 runs (spin-polarised): from 12 s (18 atoms, 196 k-points) to 1.7 min (36 atoms, 16 k-points, light settings) on 16 vCPUs, summing to 6.4 min.", "r²SCAN relaxation (18 atoms, 48 k-points, spin-polarised, 5 steps): 30 s on 16 vCPUs (Intel Xeon).", "r²SCAN single point with band energies, 2 runs (18 atoms, 196 k-points, spin-polarised): 16 s (bands at 10 k-points) and 50 s (bands at 37 k-points) on 16 vCPUs (Intel Xeon).", "r²SCAN single point with band energies (18 atoms, 32 k-points, bands at 12 k-points, spin-polarised): 33 s on 4 vCPUs (Intel Xeon).", "r²SCAN+SOC single point with band energies, 2 runs (18 atoms, 32 k-points): 2.7 min (bands at 12 k-points) and 4.8 min (with a search for the band edges over many further k-points) on 16 vCPUs.", "Together these used 4.3 vCPU-hours."]}}